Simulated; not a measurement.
{"formula": "HfO2", "space_group": "P2_1/c", "property": "a dopant's or impurity's charge states, levels and formation energy", "of": {"defect": "interstitial Pd"}, "series": ["Guests between the atoms in HfO2 (P2_1/c)", "Pd between the atoms in different crystals"], "results": {"r²SCAN": {"method": {"name": "r²SCAN supercell at one k-point, searched from several starting structures in PBEsol, corrected for its size, and set against HSE06's band edges, with the energies of the states that are stable or nearly so from a larger supercell of 144 atoms", "program": "VASP 6.6.1 for the supercells and the alignment of the band edges, and our DFT code for the host's permittivities, gap in HSE06 and competing phases, with our own scripts for the search, the relaxations and the size correction", "known_error": "As it's run here, against 10 measured levels of interstitials (all in Si or Ge), this method was 0.08 eV off on average, or 7% of the gap (18% at worst), where guessing mid-gap is 27% off. Any that it didn't find in the gap (2) count as at its edge. That passed our mark. As it's run here, against 33 measured levels of 4d and 5d metals on a site (21 in Si or Ge), this method was 0.18 eV off on average, or 14% of the gap (35% at worst), and mostly too high, where guessing mid-gap is 26% off. Any that it didn't find in the gap (5) count as at its edge. That passed our mark. The tests of the method as it's run here weren't blind: the calculation, and our rules for which values count, were refined after results on those cases had been seen, though nothing was fitted to them. Formation energies were checked only for 8 interstitial 3d metals in Si, and were 0.43 eV (16%) from measured ones on average, and mostly too low.", "formation_energies": "They are VASP's, all lowered by 0.05 eV, which is our DFT code's difference from it on single points at a charge of +2, each with its own elements. That is because VASP's PAW files here are lighter."}, "values": {"host_band_gap_in_HSE06_eV": 5.68, "stable_charges": [2, 1, 0, -2], "further_charges_may_be_stable": true, "transition_levels": [{"charges": "+2/+1", "above_valence_band_eV": 2.95, "below_conduction_band_eV": 2.73}, {"charges": "+1/0", "above_valence_band_eV": 3.05, "below_conduction_band_eV": 2.63}, {"charges": "0/-2", "above_valence_band_eV": 4.85, "below_conduction_band_eV": 0.84}], "formation_energy_with_fermi_level_at_valence_band_top_eV": {"+2": -1.69, "+1": 1.26, "0": 4.32, "-1": 9.39, "-2": 14.01}, "formation_energy_with_fermi_level_in_mid_gap_eV": 3.99, "growth_for_these_energies": {"favours_the_defect": "most", "chemical_potentials_from_elements_at_0_K_eV": {"Pd": 0.0}, "in_equilibrium_with": ["elemental Pd"]}, "unpaired_electrons": {"+2": 0, "+1": 1, "0": 0, "-2": 0}, "capture_of_a_carrier": {"charge_before": 1, "captures": "hole", "zero_phonon_line_eV": 2.95, "relaxation_energy_eV": 1.32, "mean_phonon_energy_meV": 54, "huang_rhys_factor": 24.6, "classical_barrier_to_nonradiative_capture_eV": 0.51, "emission_peak_if_radiative_eV": 1.63, "emission_width_at_300_K_eV": 0.71}}, "bader_charges": {"method": "Bader's partition of r²SCAN's density in our DFT code, on VASP's structures and spins, in units of e. They are usually much smaller than formal charges.", "by_the_cell's_charge": {"+3": {"guest": 1.06, "nearest_neighbours": [{"element": "O", "count": 4, "mean_charge": -1.19, "in_the_perfect_crystal": -1.34}]}, "+2": {"guest": 0.77, "nearest_neighbours": [{"element": "O", "count": 4, "mean_charge": -1.22, "in_the_perfect_crystal": -1.34}]}, "+1": {"guest": 0.45, "nearest_neighbours": [{"element": "Hf", "count": 2, "mean_charge": 2.66, "in_the_perfect_crystal": 2.73}, {"element": "O", "count": 5, "mean_charge": -1.3, "in_the_perfect_crystal": -1.35}]}, "0": {"guest": 0.04, "nearest_neighbours": [{"element": "O", "count": 4, "mean_charge": -1.32, "in_the_perfect_crystal": -1.36}]}, "−2": {"guest": -0.68, "nearest_neighbours": [{"element": "Hf", "count": 1, "mean_charge": 2.54, "in_the_perfect_crystal": 2.73}, {"element": "O", "count": 3, "mean_charge": -1.35, "in_the_perfect_crystal": -1.37}]}}}, "second_code": {"method": "Our DFT code repeated the stable states in r²SCAN as single points on VASP's structures and spins, with its own PAW files and its own energies of the elements. It then searched each for a lower electronic state, with the spin free and the atoms held. The structures, the band edges, any change in a larger supercell and any hydrogen-like estimate are taken from the first calculation, so those aren't checked.", "levels_above_valence_band": {"(+2/+1)": {"VASP_eV": 2.95, "dft_eV": 2.96, "difference_as_percent_of_the_gap": 0.2}, "(+1/0)": {"VASP_eV": 3.05, "dft_eV": 3.07, "difference_as_percent_of_the_gap": 0.2}, "(0/−2)": {"VASP_eV": 4.85, "dft_eV": 4.86, "difference_as_percent_of_the_gap": 0.2}}, "formation_energy_from_the_elements_in_mid_gap": {"VASP_eV": 4.05, "dft_eV": 3.99, "difference_as_percent": -1.3}, "search_by_charge": {"+3": "It found no state more than 0.05 eV lower.", "+2": "It found no state more than 0.05 eV lower.", "+1": "It found no state more than 0.05 eV lower.", "0": "It found no state more than 0.05 eV lower.", "−2": "It found no state more than 0.05 eV lower."}}, "g0w0": {"method": "Our DFT code ran G₀W₀ from r²SCAN, without spin–orbit coupling, on the host's own cell, with a k-mesh of 3×3×3, and on the defect's closed shells, with the supercell's 72 sites and one k-point. A closed shell's quasiparticle gives the level with the atoms held, and our own code corrects that for the cell's size, taking its charge as a point. VASP's energy of the relaxation that follows is added where an electron leaves, and subtracted where one arrives. A level that takes several electrons at once is the mean of its steps. These levels weren't converged in the cell's size or checked against measurements, and a d or f level can depend strongly on the functional from which G₀W₀ starts.", "host's_gap_eV": 6.11, "levels": {"(+2/+1)": {"r²SCAN's_level_as_percent_of_HSE06's_gap": 52, "G₀W₀'s_level_above_its_valence_band_eV": 2.94, "as_percent_of_its_gap": 48, "steps": [{"from_charge": 2, "to_charge": 1, "G₀W₀'s_level_with_the_atoms_held_eV": 4.2, "r²SCAN's_relaxation_energy_eV": 1.26, "change_in_a_larger_supercell_eV": 0.01}]}, "(+1/0)": {"r²SCAN's_level_as_percent_of_HSE06's_gap": 54, "G₀W₀'s_level_above_its_valence_band_eV": 3.21, "as_percent_of_its_gap": 53, "steps": [{"from_charge": 0, "to_charge": 1, "G₀W₀'s_level_with_the_atoms_held_eV": 1.77, "r²SCAN's_relaxation_energy_eV": 1.45}]}, "(0/−2)": {"r²SCAN's_level_as_percent_of_HSE06's_gap": 85, "G₀W₀'s_level_above_its_valence_band_eV": 5.16, "as_percent_of_its_gap": 85, "steps": [{"from_charge": 0, "to_charge": -1, "G₀W₀'s_level_with_the_atoms_held_eV": 6.17, "r²SCAN's_relaxation_energy_eV": 0.72, "change_in_a_larger_supercell_eV": 0.04}, {"from_charge": -2, "to_charge": -1, "G₀W₀'s_level_with_the_atoms_held_eV": 3.78, "r²SCAN's_relaxation_energy_eV": 1.02, "change_in_a_larger_supercell_eV": 0.04}]}}}}, "HSE06": {"method": {"name": "HSE06 supercell at one k-point, with the atoms relaxed from where r²SCAN left them after a search in PBEsol, and corrected for its size, with r²SCAN's changes of energy in a larger supercell of 144 atoms", "program": "Our DFT code, after the semilocal runs in VASP 6.6.1, with our own scripts for the search, the relaxations and the size correction", "known_error": "As it's run here, against 9 measured levels of interstitials (all in Si or Ge), this method was 0.13 eV off on average, or 12% of the gap (28% at worst), where guessing mid-gap is 26% off. Any that it didn't find in the gap (2) count as at its edge. That missed our pass mark, since it lacked over a fifth of the levels. It gave no value for 1 more. As it's run here, against 33 measured levels of 4d and 5d metals on a site (21 in Si or Ge), this method was 0.12 eV off on average, or 10% of the gap (32% at worst), and mostly too high, where guessing mid-gap is 26% off. Any that it didn't find in the gap (6) count as at its edge. That passed our mark. The tests of the method as it's run here weren't blind: the calculation, and our rules for which values count, were refined after results on those cases had been seen, though nothing was fitted to them."}, "values": {"host_band_gap_eV": 5.72, "stable_charges": null, "transition_levels": [{"charges": "+3/+2", "above_valence_band_eV": null, "below_conduction_band_eV": null}, {"charges": "+2/+1", "above_valence_band_eV": 2.95, "below_conduction_band_eV": 2.77}, {"charges": "+1/0", "above_valence_band_eV": 3.17, "below_conduction_band_eV": 2.56}, {"charges": "0/-2", "above_valence_band_eV": 5.02, "below_conduction_band_eV": 0.7}], "capture_of_a_carrier": {"charge_before": 1, "captures": "hole", "zero_phonon_line_eV": 2.95, "relaxation_energy_eV": 1.45, "mean_phonon_energy_meV": 57, "huang_rhys_factor": 25.5, "classical_barrier_to_nonradiative_capture_eV": 0.39, "emission_peak_if_radiative_eV": 1.5, "emission_width_at_300_K_eV": 0.76}}}, "DD-RSH-CAM": {"method": {"name": "DD-RSH-CAM supercell at one k-point, with the atoms relaxed from where r²SCAN left them after a search in PBEsol, and corrected for its size, with r²SCAN's changes of energy in a larger supercell of 144 atoms", "program": "Our DFT code, after the semilocal runs in VASP 6.6.1, with our own scripts for the search, the relaxations and the size correction", "known_error": "As it's run here, against 9 measured levels of interstitials (all in Si or Ge), this method was 0.23 eV off on average, or 20% of the gap (54% at worst), and mostly too high, where guessing mid-gap is 26% off. Any that it didn't find in the gap (2) count as at its edge. That missed our pass mark, since it lacked over a fifth of the levels. It gave no value for 1 more. As it's run here, against 31 measured levels of 4d and 5d metals on a site (21 in Si or Ge), this method was 0.17 eV off on average, or 13% of the gap (32% at worst), and mostly too high, where guessing mid-gap is 25% off. Any that it didn't find in the gap (6) count as at its edge. That passed our mark. It gave no value for 2 more. The tests of the method as it's run here weren't blind: the calculation, and our rules for which values count, were refined after results on those cases had been seen, though nothing was fitted to them."}, "values": {"host_band_gap_eV": 6.84, "stable_charges": null, "transition_levels": [{"charges": "+4/+3", "above_valence_band_eV": null, "below_conduction_band_eV": null}, {"charges": "+3/+2", "above_valence_band_eV": null, "below_conduction_band_eV": null}, {"charges": "+2/+1", "above_valence_band_eV": 3.55, "below_conduction_band_eV": 3.29}, {"charges": "+1/0", "above_valence_band_eV": 4.1, "below_conduction_band_eV": 2.75}, {"charges": "0/-2", "above_valence_band_eV": 5.81, "below_conduction_band_eV": 1.03}], "capture_of_a_carrier": {"charge_before": 1, "captures": "hole", "zero_phonon_line_eV": 3.55, "relaxation_energy_eV": 1.5, "mean_phonon_energy_meV": 60, "huang_rhys_factor": 25.0, "classical_barrier_to_nonradiative_capture_eV": 0.7, "emission_peak_if_radiative_eV": 2.05, "emission_width_at_300_K_eV": 0.78}}}}, "agreement": "This defect has no settled list of stable charges in HSE06 or DD-RSH-CAM, so the functionals aren't compared on those, or on whether it has donor or acceptor levels. Of the levels that can be compared, (+1/0) differs most: r²SCAN, HSE06 and DD-RSH-CAM put it 54%, 55% and 60% of the way up their gaps, and differ by 6% of the gap. Levels that aren't settled in HSE06 and DD-RSH-CAM are left out of this comparison, and may differ more. These results aren't independent: the hybrids start from r²SCAN's structures and spins, or from each other's, and try no other charge, and r²SCAN takes HSE06's band edges.", "formation_energy_from_the_elements_in_mid_gap": {"about": "The guest comes from its element at 0 K, and any atom that it replaces returns to its own, so no compound limits their chemical potentials. The Fermi level is in the middle of HSE06's gap, and each method has its own lowest charge there. The elements have r²SCAN's structures and magnetic orders in each method, but for weak moments and moves worth under 0.05 eV, and any change that r²SCAN found in a larger supercell is added in each. Unless it's noted otherwise, the r²SCAN and rev-vdW-DF2 values are VASP's, shifted by our DFT code's difference from it on single points in r²SCAN. The HSE06 value comes from the same code and supercells as its levels, with no dispersion forces. The rev-vdW-DF2 value comes from single points in VASP on r²SCAN's structures and spins, at each charge within 0.5 eV of the lowest in r²SCAN. HSE06's and rev-vdW-DF2's formation energies haven't been checked against measurements.", "r²SCAN": {"program": "VASP, shifted towards our DFT code", "charge": 2, "energy_eV": 3.99}, "HSE06": {"no_value": "It isn't settled in this method."}, "rev-vdW-DF2": {"program": "VASP, shifted towards our DFT code", "charge": 2, "energy_eV": 4.03}, "agreement": {"on_the_sign": "they agree", "spread_eV": 0.04, "spread_as_percent_of_the_mean_size": 1}}, "explaining_quantities": {"about": "These are for the first supercell, and the charges that came out stable, except those whose energy is only an estimate. Each functional relaxes from the last one's structure, and stops once it's predicted to gain under 8 meV more (16 in r²SCAN, after its first step), so distances may be a few hundredths of an Å off its own minimum, or still the last one's. One k-point can split bonds that should be equal, by as much as 6% for a soft centre in a narrow gap, and so a splitting of that size doesn't show a real distortion. A guest's move off its site may be false too. Orbitals are Kohn–Sham ones at the supercell's one k-point, which misses the band edges, and count from that functional's own valence-band top with no correction for the cell's charge, so they aren't transition levels. The nearest atoms needn't all be bonded.", "host_band_edges_on_r²SCAN's_structure_with_the_mean_potentials_aligned": {"r²SCAN": {"valence_band_top_eV": 0.0, "conduction_band_bottom_eV": 4.55}, "HSE06": {"valence_band_top_eV": -0.7, "conduction_band_bottom_eV": 4.98}}, "host_static_permittivity_in_r²SCAN_principal_values": [14.6, 18.2, 20.1], "r²SCAN": {"moments_and_shares": "within VASP's atomic spheres", "by_charge": {"+3": {"is_settled": false, "nearest_atoms_Å": {"O": [1.99, 1.99, 1.99, 1.99, 2.48]}, "largest_move_of_a_host_atom_Å": 0.35, "the_cell's_moment_μB": 1, "moment_on_the_guest_μB": 0.53, "highest_filled_orbital": {"eV": -0.13, "percent_on_the_guest": 7}, "lowest_empty_orbital": {"eV": 0.38, "percent_on_the_guest": 55}}, "+2": {"nearest_atoms_Å": {"O": [2.0, 2.0, 2.0, 2.0]}, "largest_move_of_a_host_atom_Å": 0.31, "the_cell's_moment_μB": 0, "highest_filled_orbital": {"eV": 0.14, "percent_on_the_guest": 60}, "lowest_empty_orbital": {"eV": 3.02, "percent_on_the_guest": 57}}, "+1": {"nearest_atoms_Å": {"O": [2.1, 2.12, 2.15, 2.17, 2.53], "Hf": [2.52, 2.54]}, "largest_move_of_a_host_atom_Å": 0.27, "the_cell's_moment_μB": 1, "moment_on_the_guest_μB": 0.65, "highest_filled_orbital": {"eV": 1.98, "percent_on_the_guest": 57}, "lowest_empty_orbital": {"eV": 3.37, "percent_on_the_guest": 66}}, "0": {"nearest_atoms_Å": {"O": [2.07, 2.15, 2.19, 2.52]}, "largest_move_of_a_host_atom_Å": 0.39, "the_cell's_moment_μB": 0, "highest_filled_orbital": {"eV": 1.68, "percent_on_the_guest": 62}, "lowest_empty_orbital": {"eV": 4.66, "percent_on_the_guest": 16}}, "-2": {"nearest_atoms_Å": {"O": [2.14, 2.37, 2.52, 2.66], "Hf": [2.49, 2.63, 2.64]}, "largest_move_of_a_host_atom_Å": 0.97, "the_cell's_moment_μB": 0, "highest_filled_orbital": {"eV": 3.0, "percent_on_the_guest": 28}, "lowest_empty_orbital": {"eV": 4.76, "percent_on_the_guest": 5}}}}, "HSE06": {"moments_and_shares": "Hirshfeld's and Voronoi's, in our DFT code", "by_charge": {"+3": {"is_settled": false, "nearest_atoms_Å": {"O": [1.96, 1.96, 1.97, 1.97]}, "largest_move_of_a_host_atom_Å": 0.36, "the_cell's_moment_μB": 1, "moment_on_the_guest_μB": 0.56, "highest_filled_orbital": {"eV": -0.16, "percent_on_the_guest": 2}, "lowest_empty_orbital": {"eV": 1.51, "percent_on_the_guest": 53}}, "+2": {"is_settled": false, "nearest_atoms_Å": {"O": [1.98, 1.98, 1.98, 1.98]}, "largest_move_of_a_host_atom_Å": 0.31, "the_cell's_moment_μB": 0, "highest_filled_orbital": {"eV": -0.03, "percent_on_the_guest": 45}, "lowest_empty_orbital": {"eV": 4.5, "percent_on_the_guest": 50}}, "+1": {"is_settled": false, "nearest_atoms_Å": {"O": [2.1, 2.11, 2.15, 2.15, 2.54], "Hf": [2.53, 2.54]}, "largest_move_of_a_host_atom_Å": 0.27, "the_cell's_moment_μB": 1, "moment_on_the_guest_μB": 0.65, "highest_filled_orbital": {"eV": 1.92, "percent_on_the_guest": 46}, "lowest_empty_orbital": {"eV": 4.95, "percent_on_the_guest": 58}}, "0": {"is_settled": false, "nearest_atoms_Å": {"O": [2.07, 2.16, 2.18, 2.52], "Hf": [2.58]}, "largest_move_of_a_host_atom_Å": 0.39, "the_cell's_moment_μB": 0, "highest_filled_orbital": {"eV": 1.79, "percent_on_the_guest": 54}, "lowest_empty_orbital": {"eV": 5.82, "percent_on_the_guest": 13}}, "-2": {"is_settled": false, "nearest_atoms_Å": {"O": [2.13, 2.36, 2.51], "Hf": [2.5, 2.61, 2.63]}, "largest_move_of_a_host_atom_Å": 0.98, "the_cell's_moment_μB": 0, "highest_filled_orbital": {"eV": 3.48, "percent_on_the_guest": 25}, "lowest_empty_orbital": {"eV": 5.89, "percent_on_the_guest": 7}}}}, "DD-RSH-CAM": {"moments_and_shares": "Hirshfeld's and Voronoi's, in our DFT code", "by_charge": {"+4": {"is_settled": false, "nearest_atoms_Å": {"O": [1.92, 1.94, 1.96, 1.96, 2.02, 2.03]}, "largest_move_of_a_host_atom_Å": 0.42, "the_cell's_moment_μB": 0, "highest_filled_orbital": {"eV": -0.21, "percent_on_the_guest": 0}, "lowest_empty_orbital": {"eV": 3.87, "percent_on_the_guest": 43}}, "+3": {"is_settled": false, "nearest_atoms_Å": {"O": [1.95, 1.95, 1.95, 1.95]}, "largest_move_of_a_host_atom_Å": 0.35, "the_cell's_moment_μB": 1, "moment_on_the_guest_μB": 0.63, "highest_filled_orbital": {"eV": -0.15, "percent_on_the_guest": 1}, "lowest_empty_orbital": {"eV": 2.85, "percent_on_the_guest": 57}}, "+2": {"is_settled": false, "nearest_atoms_Å": {"O": [1.97, 1.97, 1.97, 1.97]}, "largest_move_of_a_host_atom_Å": 0.31, "the_cell's_moment_μB": 0, "highest_filled_orbital": {"eV": -0.1, "percent_on_the_guest": 29}, "lowest_empty_orbital": {"eV": 5.98, "percent_on_the_guest": 49}}, "+1": {"is_settled": false, "nearest_atoms_Å": {"O": [2.09, 2.11, 2.13, 2.14, 2.58], "Hf": [2.52, 2.53]}, "largest_move_of_a_host_atom_Å": 0.27, "the_cell's_moment_μB": 1, "moment_on_the_guest_μB": 0.69, "highest_filled_orbital": {"eV": 1.81, "percent_on_the_guest": 42}, "lowest_empty_orbital": {"eV": 6.68, "percent_on_the_guest": 49}}, "0": {"is_settled": false, "nearest_atoms_Å": {"O": [2.08, 2.17, 2.18, 2.52], "Hf": [2.58]}, "largest_move_of_a_host_atom_Å": 0.38, "the_cell's_moment_μB": 0, "highest_filled_orbital": {"eV": 1.94, "percent_on_the_guest": 55}, "lowest_empty_orbital": {"eV": 6.95, "percent_on_the_guest": 12}}, "-2": {"is_settled": false, "nearest_atoms_Å": {"O": [2.13, 2.36, 2.52], "Hf": [2.5, 2.61, 2.63]}, "largest_move_of_a_host_atom_Å": 0.97, "the_cell's_moment_μB": 0, "highest_filled_orbital": {"eV": 3.98, "percent_on_the_guest": 26}, "lowest_empty_orbital": {"eV": 7.01, "percent_on_the_guest": 7}}}}}, "structure": {"host": {"relaxed_in": "r²SCAN", "relaxed_by": "our DFT code", "cell": {"a": 5.113, "b": 5.182, "c": 5.295, "beta": 99.47}, "sites": [["Hf", "4e", 0.2237, 0.0419, 0.2917], ["O", "4e", 0.052, 0.7423, 0.5215], ["O", "4e", 0.4299, 0.1661, 0.6561]], "starting_structure": "a measured one from the Crystallography Open Database"}, "defect_in_r²SCAN": {"supercell_vectors_Å": [[5.978, -5.182, -5.23], [5.978, 5.182, -5.23], [3.385, 0.0, 10.441]], "the_16_nearest_atoms_from_the_guest_by_charge_Å": {"+3, not settled": [["O", 0.04, 0.9, -1.77], ["O", 0.0, -0.87, 1.78], ["O", 0.56, -1.7, -0.87], ["O", -0.51, 1.72, 0.86], ["O", -2.18, -1.17, 0.11], ["Hf", -1.91, 0.25, 1.75], ["O", 2.29, 1.23, -0.12], ["Hf", 1.96, -0.2, -1.72], ["Hf", 1.34, -2.46, 1.11], ["Hf", -1.28, 2.5, -1.1], ["O", -2.81, 1.3, -0.06], ["O", 2.85, -1.25, 0.07], ["Hf", -1.25, -2.82, -1.12], ["Hf", 1.32, 2.85, 1.12], ["O", -1.82, -1.3, -2.5], ["O", 1.88, 1.34, 2.5]], "+2": [["O", 0.04, 0.9, -1.78], ["O", 0.53, -1.72, -0.86], ["O", -0.04, -0.9, 1.78], ["O", -0.53, 1.73, 0.86], ["Hf", 1.93, -0.19, -1.68], ["Hf", -1.93, 0.19, 1.69], ["O", -2.39, -1.27, 0.16], ["O", 2.4, 1.28, -0.16], ["Hf", 1.3, -2.45, 1.1], ["Hf", -1.3, 2.46, -1.09], ["O", -2.83, 1.26, -0.06], ["O", 2.83, -1.26, 0.07], ["Hf", -1.29, -2.83, -1.09], ["Hf", 1.29, 2.83, 1.1], ["O", -1.85, -1.31, -2.46], ["O", 1.85, 1.32, 2.47]], "+1": [["O", -0.76, 1.76, 0.85], ["O", -0.18, -1.12, 1.79], ["O", -0.08, 0.83, -1.99], ["O", 0.42, -1.89, -0.99], ["Hf", -2.0, 0.04, 1.54], ["O", 2.25, 1.13, -0.28], ["Hf", 1.73, -0.35, -1.82], ["O", -2.52, -1.41, 0.04], ["Hf", -1.41, 2.3, -1.2], ["Hf", 1.15, -2.55, 0.96], ["O", 2.71, -1.4, -0.05], ["Hf", 1.11, 2.71, 1.0], ["O", 1.72, 1.19, 2.35], ["O", -2.96, 1.12, -0.2], ["O", 0.33, 3.31, -0.89], ["Hf", -1.38, -2.94, -1.21]], "0": [["O", -0.77, -1.45, 1.26], ["O", 1.73, 0.95, -0.86], ["O", -1.35, 1.7, 0.25], ["O", 1.3, 1.14, 1.84], ["Hf", -2.43, -0.11, 0.88], ["Hf", 1.08, -0.56, -2.32], ["O", -0.67, 0.59, -2.52], ["O", -0.08, -2.14, -1.63], ["Hf", 0.58, 2.62, 0.44], ["Hf", 0.63, -2.69, 0.33], ["O", 2.28, -1.61, -0.65], ["Hf", 2.82, -0.09, 0.81], ["Hf", 0.16, -0.54, 3.02], ["O", 1.72, -1.6, 2.01], ["O", -1.55, 0.54, 2.7], ["Hf", -1.88, 2.1, -1.78]], "-2": [["O", 1.33, 1.66, -0.18], ["O", -1.93, 0.94, 1.0], ["Hf", 2.33, -0.29, -0.83], ["O", -1.41, 1.1, -1.78], ["Hf", -0.66, 2.52, -0.33], ["Hf", -1.13, -0.62, 2.3], ["O", 0.96, -1.96, -1.51], ["O", 0.61, 0.52, 2.59], ["Hf", -0.58, -2.66, -0.28], ["O", 0.03, -2.27, 1.73], ["Hf", -0.19, -0.64, -2.83], ["Hf", -2.83, -0.17, -0.69], ["O", -2.39, -1.7, 0.74], ["O", 1.5, 0.45, -2.61], ["O", -1.82, -1.7, -1.96], ["Hf", 1.83, 2.0, 1.84]]}}}, "notes": {"on all the methods": ["Charges from +4 to −2 were calculated, in a supercell of 72 atoms whose images lie 9.5 Å apart. There, at one mean-value k-point, away from Γ, VASP relaxed 123 defect structures with PBEsol, and then, with r²SCAN, the best at each charge that the defect held. A relaxation stops, often at its first step in the second functional, once it is predicted to gain under 4 meV more in the first or 8 meV in the second (16 after its first step), and that gain is counted. One that runs out of steps may have up to 50 meV left. The size correction (after Kumagai and Oba) uses a static permittivity of 15 to 20 by axis. Of the structures in PBEsol, 76 began from random places, at charges of +4, +3, +2, +1, 0, −1 and −2, and two of these came to no usable end. Where PBEsol left other forms near the best there, the lowest few were relaxed in r²SCAN too. Last, eleven in PBEsol began from the best structure of a nearby charge. That stage, with its finds carried to nearby charges, lowered the first supercell's own state by 0.07 eV at +3. Since the first supercell's size can decide between close structures, one more of them, at a charge of +1, was relaxed in r²SCAN in a larger one too. No clearly lower state came of that.", "Only its likeliest places and some random ones were calculated, so a lower one may have been missed.", "A guest that takes a host atom's site, and leaves that atom between the others, can count as this defect too, but the search often misses such forms. The values aren't compared with those of the two as separate defects, which may cost less.", "Only the nearest neighbours are listed, so longer bonds may be left out.", "Every value leaves out spin–orbit coupling, which in r²SCAN hardly changes the host's gap.", "The host was relaxed with its symmetry kept. On a coarser k-mesh that both codes took, VASP's gap with the supercell's PAW files differs from our DFT code's in HSE06 by −0.087 eV (−1.5%), and in DD-RSH-CAM by −0.165 eV (−2.4%). The conduction-band bottom is set by our DFT code's gap, so depths below it from VASP's cells would change by as much against VASP's own.", "DD-RSH-CAM's share of exact exchange comes from the electronic permittivity in r²SCAN, and wasn't made self-consistent. Fitted to the screening in the random-phase approximation on r²SCAN's bands, its inverse range is 1.51 Å⁻¹.", "The search can still miss a lower structure. In 91 settled defects of a random sample, twelve further random starting structures at each charge that they held lowered the least energy at some Fermi level by over 0.1 eV in 11, in r²SCAN's first supercell. The median of those falls was 0.4 eV (17% of the gap), and the largest 1.9 eV. Counting unstable charges too, 27 of 424 states fell by over 0.1 eV. This record's values include no such further random structures.", "At a charge of +3, the stage with random starts replaced the search's earlier state, for a gain of under 0.5 eV. That earlier state didn't go on to any larger supercell or hybrid, where it could be the lower. ", "To scale any error here, 0.1 eV is 1.8% of this crystal's gap in HSE06. The tests and other runs of ours that the methods' notes cite mostly used earlier builds of the programs."], "on r²SCAN": ["Aligned by the mean electrostatic potential, HSE06's valence-band top lies 0.70 eV below r²SCAN's, and its conduction-band bottom 0.43 eV above r²SCAN's, whose gap is 4.55 eV with the supercell's settings. Unless it is said below, a deep level stays put while those edges move, so its depth changes by that edge's shift.", "With r²SCAN, VASP also relaxed the states that are stable or nearly so in a larger supercell, of 144 atoms whose images lie 12.4 Å apart, and corrected them likewise. That changed their energies by −0.11 eV at +4, −0.04 eV at +3, −0.01 eV at +2, +0.01 eV at +1, 0.00 eV at 0, +0.04 eV at −1 and +0.08 eV at −2. The results include those changes, while the structures and the relaxation that follows a capture are the first cell's. Any other charge takes the change of the nearest one that was repeated. Counting from the valence-band top, the first cell alone gave (+3/+2) at 0.37 eV; (+2/+1) at 2.94 eV; (+1/0) at 3.06 eV; (0/−2) at 4.81 eV. Not all of that is settled.", "The level (0/−2) takes more than one electron at once (negative U), and there the charge −1 lies 0.23 eV higher.", "At a charge of +2, it has 4 O at 2.00 Å. At a charge of +1, with one unpaired electron and 61% of the atoms' spin on one Pd, it has 5 O at 2.10 to 2.53 Å and 2 Hf at 2.53 Å. At a charge of +3, with one unpaired electron and 53% of the atoms' spin on one Pd, it has 4 O at 1.99 Å. At a charge of 0, it has 4 O at 2.07 to 2.52 Å. At a charge of −2, it has 3 O at 2.14 to 2.52 Å and 1 Hf at 2.49 Å, and one O atom has moved 1.0 Å away from it.", "At a charge of +4 it or the atoms near it can rearrange, but the best such structure that was found misses being stable by 0.19 eV where it comes nearest: it has 6 O at 1.95 to 2.09 Å.", "At a charge of +1 the defect can capture a hole from the valence-band top, which frees 2.95 eV. The atoms then move, by 3.3 amu^½ Å in mass-weighted distance, and give 1.32 eV to phonons, so the emission peaks at 1.63 eV. Of that relaxation, 0.35 eV is the correction for the cell's size, mostly for the ions' polarisation beyond it. The motion and its forces are only those within the cell. By the forces that set off that motion, the phonons' mean energy is 54 meV, and so the Huang–Rhys factor is 25. That makes the band 0.63 eV wide at half its height in the cold, and 0.71 eV at 300 K. The two states' parabolas cross 0.51 eV up, which is the classical barrier to capture without light. Any error in HSE06's gap passes into these energies. Stiff modes rule the phonons' mean energy, so the Huang–Rhys factor is a lower bound. This isn't the light of a transition within Pd's own d or f shells, which wasn't calculated. The hole is taken from its band's edge, though by this method it first traps itself in this crystal, by 0.40 eV, which would lower the zero-phonon line by as much. In our tests of an earlier version of this method in GaN, emission peaks were 0.15 to 0.9 eV too low, or 4 to 26% of its gap.", "Where Pd has a partly filled d or f shell, its levels are less sure, since r²SCAN misplaces such a shell.", "At a charge of +3, but for the move of the valence-band top to HSE06's, holes are bound hardly more deeply than in the perfect crystal, if at all, and may lie on the host. So that charge isn't counted. Whether a charge more positive than +2 is stable isn't known, since that turns on an energy that this method can't give.", "These numbers aren't settled, and are only for information. With the Fermi level at the valence-band top, the formation energy came out at −1.90 eV at a charge of +4 and −2.09 eV at +3. Counted from the valence-band top, the runs put the level (+3/+2) at 0.40 eV.", "With the Fermi level less than 0.84 eV above the valence-band top its energy is below zero, so it would form until it had pushed the Fermi level back.", "The charge +1 is stable by only 0.05 eV, which is within this method's error, so it may not be stable at all. HSE06 often makes so wide a gap too narrow, by a few tenths of an eV or, in the widest, by over 2 eV, so levels may lie further from one edge or both than is given, and one just inside the true gap may be missed. The edges' error also passes into the formation energies of charged states, and of those with a shallow or localised carrier.", "The chemical potentials rest on energies at 0 K in r²SCAN, by our DFT code, of the elements, the host and any competing phases, each relaxed within its symmetry and searched for lower magnetic states in small cells. Those phases were picked from lists of known and predicted crystals by earlier calculations and learned potentials' estimates, so one may have been missed. Unmeasured cells that seem to be only the host with a little of the guest weren't counted."], "on HSE06": ["Our DFT code then relaxed the perfect cell and seven of the defect's structures in HSE06, on the same lattice. The perfect cell's atoms hardly moved. The valence-band top and the gap of 5.72 eV are HSE06's by our DFT code for the crystal's own cell, whose atoms were relaxed likewise, but on a k-mesh and with its symmetry kept. That widened the gap by 0.04 eV.", "The study in r²SCAN has these doubts. At a charge of +3, but for the move of the valence-band top to HSE06's, holes are bound hardly more deeply than in the perfect crystal, if at all, and may lie on the host. So that charge isn't counted. Whether a charge more positive than +2 is stable isn't known, since that turns on an energy that this method can't give. The hybrid started only from its structures, so a level beside a charge of +3 isn't settled here either.", "At each structure's end our DFT code searched for a lower electronic state, with the net spin free. The atoms were held in that search, so it can miss a state that is lower only once they have moved. For the states that count it found none more than 0.03 eV lower.", "With r²SCAN, VASP also relaxed the states that are stable or nearly so in a larger supercell, of 144 atoms whose images lie 12.4 Å apart, and corrected them likewise. That changed their energies by −0.11 eV at +4, −0.04 eV at +3, −0.01 eV at +2, +0.01 eV at +1, 0.00 eV at 0, +0.04 eV at −1 and +0.08 eV at −2. HSE06 wasn't run in that cell, and its energies at those charges are given the same changes. Any other charge takes the change of the nearest one that was repeated.", "As the Fermi level rises through the gap, the defect's charge seems to go from +3 to +2, then +1, then 0, then −2. (+3/+2) isn't settled, and came out 0.23 eV above the valence-band top and 5.50 eV below the conduction-band bottom. (+2/+1) lies 2.95 eV above the valence-band top and 2.77 eV below the conduction-band bottom. (+1/0) lies 3.17 eV above the valence-band top and 2.56 eV below the conduction-band bottom. (0/−2) lies 5.02 eV above the valence-band top and 0.70 eV below the conduction-band bottom. It takes more than one electron at once (negative U), and there the charge −1 lies 0.26 eV higher.", "Counting from the valence-band top, the study from r²SCAN's energies, in HSE06's gap of 5.68 eV on r²SCAN's structure, has (+3/+2) at 0.40 eV; (+2/+1) at 2.95 eV; (+1/0) at 3.05 eV; (0/−2) at 4.85 eV. Not all of that study's levels are settled.", "At a charge of +2, it has 4 O at 1.98 Å. At a charge of +3, with one unpaired electron and 57% of the atoms' spin on one Pd, it has 4 O at 1.96 Å. At a charge of +1, with one unpaired electron and 63% of the atoms' spin on one Pd, it has 5 O at 2.10 to 2.54 Å and 2 Hf at 2.54 Å. At a charge of 0, it has 4 O at 2.07 to 2.52 Å. At a charge of −2, it has 3 O at 2.13 to 2.51 Å and 1 Hf at 2.50 Å, and one O atom has moved 1.0 Å away from it.", "At a charge of +4 it can rearrange, but the best such structure that was found misses being stable by 0.30 eV where it comes nearest: it has 6 O at 1.93 to 2.05 Å.", "The defect's own relaxation in HSE06 gained 0.05 eV at +4, 0.04 eV at +3, 0.02 eV at +2, 0.01 eV at +1, 0.01 eV at 0, 0.01 eV at −1 and 0.01 eV at −2.", "At a charge of +1 the defect can capture a hole from the valence-band top, which frees 2.95 eV. The atoms then move, by 3.2 amu^½ Å in mass-weighted distance, and give 1.45 eV to phonons, so the emission peaks at 1.50 eV. Of that relaxation, 0.34 eV is the correction for the cell's size, mostly for the ions' polarisation beyond it. The motion and its forces are only those within the cell. By the forces that set off that motion, the phonons' mean energy is 57 meV, and so the Huang–Rhys factor is 25. That makes the band 0.68 eV wide at half its height in the cold, and 0.76 eV at 300 K. The two states' parabolas cross 0.39 eV up, which is the classical barrier to capture without light. Any error in HSE06's gap passes into these energies. Stiff modes rule the phonons' mean energy, so the Huang–Rhys factor is a lower bound. This isn't the light of a transition within Pd's own d or f shells, which wasn't calculated. This hybrid's light, as it's calculated here, wasn't checked against measurement.", "Where Pd has a partly filled d or f shell, its levels are less sure, since its starting structures and spins come from semilocal functionals, and a hybrid too can misplace such a shell. That near the valence-band top, and at so high a charge, (+3/+2) may not lie in the gap at all, given the error of the correction for the cell's size.", "The charge +1 is stable by only 0.11 eV, which is within this method's error, so it may not be stable at all. HSE06 often makes so wide a gap too narrow, by a few tenths of an eV or, in the widest, by over 2 eV, so levels may lie further from one edge or both than is given, and one just inside the true gap may be missed."], "on DD-RSH-CAM": ["Our DFT code then relaxed the perfect cell and seven of the defect's structures in DD-RSH-CAM, on the same lattice. The perfect cell's atoms moved by up to 0.02 Å, which gained 0.04 eV, and the defect's structures were given the same moves beforehand. The valence-band top and the gap of 6.84 eV are DD-RSH-CAM's by our DFT code for the crystal's own cell, whose atoms were relaxed likewise, but on a k-mesh and with its symmetry kept. That widened the gap by 0.09 eV. DD-RSH-CAM's share of exact exchange falls from 100% at short range to 22% at long range, which is the inverse of the crystal's electronic permittivity, and is half way between at 0.3 Å. Where a band edge is made of d levels whose shell isn't full, DD-RSH-CAM's gap can be far too wide: by 1 to 3 eV in the monoxides from MnO to NiO (Liu et al., 2020, J. Phys.: Condens. Matter 32, 015502). In our tests it is 0.7 eV too wide in TiO₂, whose shell is empty, and in LiCoO₂, whose cobalt has no moment, it is 6.5 eV where HSE06 gives 4.2.", "The study in r²SCAN has these doubts. At a charge of +3, but for the move of the valence-band top to HSE06's, holes are bound hardly more deeply than in the perfect crystal, if at all, and may lie on the host. So that charge isn't counted. Whether a charge more positive than +2 is stable isn't known, since that turns on an energy that this method can't give. The hybrid started only from its structures, so a level beside a charge of +3 isn't settled here either.", "At each structure's end our DFT code searched for a lower electronic state, with the net spin free. The atoms were held in that search, so it can miss a state that is lower only once they have moved. For the states that count it found none more than 0.03 eV lower.", "With r²SCAN, VASP also relaxed the states that are stable or nearly so in a larger supercell, of 144 atoms whose images lie 12.4 Å apart, and corrected them likewise. That changed their energies by −0.11 eV at +4, −0.04 eV at +3, −0.01 eV at +2, +0.01 eV at +1, 0.00 eV at 0, +0.04 eV at −1 and +0.08 eV at −2. DD-RSH-CAM wasn't run in that cell, and its energies at those charges are given the same changes. Any other charge takes the change of the nearest one that was repeated.", "As the Fermi level rises through the gap, the defect's charge seems to go from +4 to +3, then +2, then +1, then 0, then −2. (+4/+3) isn't settled, and came out 0.29 eV above the valence-band top and 6.55 eV below the conduction-band bottom. (+3/+2) isn't settled, and came out 0.75 eV above the valence-band top and 6.09 eV below the conduction-band bottom. (+2/+1) lies 3.55 eV above the valence-band top and 3.29 eV below the conduction-band bottom. (+1/0) lies 4.10 eV above the valence-band top and 2.75 eV below the conduction-band bottom. (0/−2) lies 5.81 eV above the valence-band top and 1.03 eV below the conduction-band bottom. It takes more than one electron at once (negative U), and there the charge −1 lies 0.24 eV higher.", "Counting from the valence-band top, the study from r²SCAN's energies, in HSE06's gap of 5.7 eV, has (+3/+2) at 0.40 eV; (+2/+1) at 2.95 eV; (+1/0) at 3.05 eV; (0/−2) at 4.85 eV. That puts (+3/+2) 5.28 eV, (+2/+1) 2.73 eV, (+1/0) 2.63 eV and (0/−2) 0.84 eV below HSE06's conduction-band bottom. Not all of that study's levels are settled.", "At a charge of +2, it has 4 O at 1.97 Å. At a charge of +3, with one unpaired electron and 62% of the atoms' spin on one Pd, it has 4 O at 1.95 Å. At a charge of +1, with one unpaired electron and 64% of the atoms' spin on one Pd, it has 4 O at 2.09 to 2.14 Å and 2 Hf at 2.53 Å. At a charge of +4, it has 6 O at 1.92 to 2.03 Å. At a charge of 0, it has 4 O at 2.08 to 2.52 Å.", "The defect's own relaxation in DD-RSH-CAM gained 0.13 eV at +4, 0.09 eV at +3, 0.05 eV at +2, 0.04 eV at +1, 0.02 eV at 0, 0.01 eV at −1 and 0.02 eV at −2.", "At a charge of +1 the defect can capture a hole from the valence-band top, which frees 3.55 eV. The atoms then move, by 2.9 amu^½ Å in mass-weighted distance, and give 1.50 eV to phonons, so the emission peaks at 2.05 eV. Of that relaxation, 0.36 eV is the correction for the cell's size, mostly for the ions' polarisation beyond it. The motion and its forces are only those within the cell. By the forces that set off that motion, the phonons' mean energy is 60 meV, and so the Huang–Rhys factor is 25. That makes the band 0.71 eV wide at half its height in the cold, and 0.78 eV at 300 K. The two states' parabolas cross 0.70 eV up, which is the classical barrier to capture without light. Any error in DD-RSH-CAM's gap passes into these energies. Stiff modes rule the phonons' mean energy, so the Huang–Rhys factor is a lower bound. This isn't the light of a transition within Pd's own d or f shells, which wasn't calculated. This hybrid's light, as it's calculated here, wasn't checked against measurement.", "Where Pd has a partly filled d or f shell, its levels are less sure, since its starting structures and spins come from semilocal functionals, and a hybrid too can misplace such a shell. That near the valence-band top, and at so high a charge, (+4/+3) may not lie in the gap at all, given the error of the correction for the cell's size."]}, "run_times": ["HSE06 single point, with a search for lower states, in our DFT code (72 atoms): 380 s on 8 vCPUs (AMD EPYC).", "HSE06 relaxation, with a search for lower states, in our DFT code, 2 runs (72 to 73 atoms): 234 to 1,728 s each on 8 vCPUs (AMD EPYC, Intel Xeon).", "HSE06 band edges of the host in our DFT code (12 atoms): 18 s on 16 vCPUs (AMD EPYC).", "HSE06 relaxation of the host's own cell in our DFT code (12 atoms): 77 s on 8 vCPUs (AMD EPYC).", "HSE06 band edges of the host in our DFT code (12 atoms): 34 s on 8 vCPUs (AMD EPYC).", "HSE06 relaxation, with a search for lower states, in our DFT code, 6 runs (73 atoms): 19 to 47 s each on one H200.", "HSE06 relaxation, with a search for lower states, in our DFT code (73 atoms): 20 s on one H100.", "DD-RSH-CAM single point, with a search for lower states, in our DFT code (72 atoms): 658 s on 8 vCPUs (AMD EPYC).", "DD-RSH-CAM relaxation, with a search for lower states, in our DFT code, 2 runs (72 to 73 atoms): 457 to 1,845 s each on 8 vCPUs (AMD EPYC, Intel Xeon).", "DD-RSH-CAM band edges of the host in our DFT code (12 atoms): 44 s on 16 vCPUs (AMD EPYC).", "DD-RSH-CAM relaxation of the host's own cell in our DFT code (12 atoms): 110 s on 8 vCPUs (AMD EPYC).", "DD-RSH-CAM band edges of the host in our DFT code (12 atoms): 155 s on 8 vCPUs (Intel Xeon).", "DD-RSH-CAM relaxation, with a search for lower states, in our DFT code, 5 runs (73 atoms): 35 to 51 s each on one H100.", "DD-RSH-CAM relaxation, with a search for lower states, in our DFT code, 2 runs (73 atoms): 45 to 59 s each on one H200.", "HSE06 single point, with a search for lower states, in our DFT code (73 atoms): 14 s on one H100.", "DD-RSH-CAM single point, with a search for lower states, in our DFT code (73 atoms): 19 s on one H100.", "HSE06 single point of a reference in our DFT code (1 atoms): 21 s on 8 vCPUs (AMD EPYC).", "r²SCAN single point, with a search for lower states, in our DFT code, 6 runs (72 to 73 atoms): 57 to 174 s each on 8 vCPUs (AMD EPYC, Intel Xeon).", "r²SCAN single point of a reference in our DFT code (1 atoms): 3 s on 8 vCPUs (AMD EPYC).", "G₀W₀ of the host in our DFT code (12 atoms): 7 s on 32 vCPUs (AMD EPYC).", "G₀W₀ of a doped supercell in our DFT code, 3 runs (73 atoms): 70 to 89 s each on 16 vCPUs (AMD EPYC)."]}